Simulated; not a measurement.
{"formula": "ZnMnSe2", "space_group": "P3m1", "property": "infrared spectrum", "method": {"name": "r²SCAN, from the harmonic vibrations at Γ and the Born charges, with those charges from Berry phases, and with the electronic permittivity in PBEsol+U (U = 3.9 eV on Mn)", "program": "dft", "known_error": "In our tests of r²SCAN on 200 measured infrared and Raman lines of 41 crystals, half of the frequencies were within 1.6% and nine in ten within 7%, soft ones worst, but no intensity was compared with a measurement; none of those tests was on a magnet."}, "notes": ["By symmetry, the optical modes are 3A1 + 3E, seen in both Raman and infrared spectra.", "Only a few kinds of bond are examined in naming a mode's motion, so it may also stretch others.", "The magnetic order has less symmetry than the atoms, and the modes are averaged over its domains, so any splitting that it causes is left out.", "The lines are at their harmonic, transverse frequencies. Stability away from Γ wasn't calculated. Intensities are areas, averaged over directions and for a mole of the formula as it's written. A relative one has the largest as 100. Brackets give the direction of the field that is absorbed. Only the main shares of the kinetic energy are given.", "The remaining notes are on the crystal's structure and ground state.", "r²SCAN can choose the wrong magnetic order, or give one to a crystal that really has none."], "caution": "Some of these results are doubtful; see the notes after them.", "values": {"infrared_active_lines": 6, "strongest_line_cm-1": 223, "its_intensity_km_per_mol": 221, "total_intensity_km_per_mol": 670, "highest_polar_longitudinal_frequency_cm-1": 251, "lines": [{"frequency_cm-1": 50, "symmetry": "E (⊥ c)", "relative_intensity": 0, "raman_active": true, "kinetic_energy": "Se 53%, Zn 25%, Mn 22%"}, {"frequency_cm-1": 167, "symmetry": "A1 (∥ c)", "relative_intensity": 4, "raman_active": true, "kinetic_energy": "Se 55%, Zn 32%"}, {"frequency_cm-1": 191, "symmetry": "E (⊥ c)", "relative_intensity": 95, "raman_active": true, "kinetic_energy": "Zn 52%, Se 48%", "motion": "stretches Zn–Se"}, {"frequency_cm-1": 201, "symmetry": "A1 (∥ c)", "relative_intensity": 55, "raman_active": true, "kinetic_energy": "Se 55%, Zn 44%", "motion": "stretches Zn–Se"}, {"frequency_cm-1": 219, "symmetry": "A1 (∥ c)", "relative_intensity": 47, "raman_active": true, "kinetic_energy": "Mn 66%, Se 33%", "motion": "stretches Mn–Se"}, {"frequency_cm-1": 223, "symmetry": "E (⊥ c)", "relative_intensity": 100, "raman_active": true, "kinetic_energy": "Mn 58%, Se 42%", "motion": "stretches Mn–Se"}]}, "structure": {"cell": {"a": 4.05, "c": 6.728}, "sites": [["Zn", "1a", 0, 0, 0], ["Mn", "1b", "1/3", "2/3", 0.4983], ["Se", "1a", 0, 0, 0.6341], ["Se", "1b", "1/3", "2/3", 0.1205]], "relaxed_in": "r²SCAN", "starting_structure": "a calculated one from the Alexandria database"}, "ground_state": {"method": "r²SCAN", "program": "dft", "energy_above_hull_meV_per_atom": 15, "magnetic_order": "antiferromagnetic"}, "notes_on_the_results": {"notes": ["Those differ slightly, which adds to the error of any difference between the runs, and can by itself fail a check.", "HSE06 gave no electronic permittivity. The response to a field didn't converge with the k-points of our usual mesh, and no finer one was run. So PBEsol stood in for HSE06, with a U of 3.9 eV on Mn. In our tests PBEsol+U's value was 8 to 34% above HSE06's in seven magnets, and 81% in one with a narrow gap, so it doesn't compare well with another crystal's in HSE06.", "The second strongest line, at 191 cm⁻¹, is 95% as strong as the strongest, so a small error could make them change places.", "The Born charges, as means over directions and each element's atoms, are 2.09 for Zn, 1.87 for Mn and −1.98 for Se.", "The remaining notes are on the crystal's structure and ground state.", "A non-collinear magnetic order, of which none was calculated, is likely to be lower.", "In its magnetic order, a distortion shifts atoms by up to 0.02 Å, which is averaged out in the structure that is given.", "Without a U, the gap in r²SCAN of a compound with moments on an open d shell can be several times too narrow."]}, "run_times": {"this_property": ["r²SCAN finite-difference Γ-point phonons with their ground state (16 atoms, 48 k-points, spin-polarised): 5.8 min on 16 vCPUs (AMD EPYC).", "r²SCAN single point with Berry-phase polarisation, 25 runs (16 atoms, 80 k-points, spin-polarised): 19 to 46 s each on 16 vCPUs (AMD EPYC), summing to 16 min.", "HSE06 single point (16 atoms, 16 k-points, spin-polarised): 50 s on 16 vCPUs (AMD EPYC).", "HSE06 DFPT permittivity and Born charges with their ground state (16 atoms, 16 k-points, spin-polarised): 42 min on 32 vCPUs (AMD EPYC).", "PBEsol+U single point (16 atoms, 36 k-points, spin-polarised): 22 s on 4 vCPUs (AMD EPYC).", "PBEsol+U single point (16 atoms, 96 k-points, spin-polarised): 18 s on 16 vCPUs (AMD EPYC).", "PBEsol+U single point with band energies, 3 runs (16 atoms, 96 k-points, spin-polarised): from 15 s (bands at 7 k-points) to 46 s (bands at 96 k-points) on 16 vCPUs (AMD EPYC), summing to 85 s.", "PBEsol+U DFPT permittivity and Born charges with their ground state (16 atoms, 16 k-points, spin-polarised): 2.8 min on 16 vCPUs (AMD EPYC).", "PBEsol+U DFPT permittivity and Born charges with their ground state (16 atoms, 72 k-points, further k-points of its own for the field's response, spin-polarised): 2.6 min on 16 vCPUs (AMD EPYC).", "Together these used 30 vCPU-hours."]}}